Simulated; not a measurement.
{"formula": "RbLiSe", "space_group": "P4/nmm", "property": "band gap", "method": {"name": "HSE06, without phonons or spin–orbit coupling, but for the values that name the coupling", "program": "dft", "known_error": "In our tests on 150 semiconductors to which it gave 1 to 4 eV, HSE06 missed the measured gap by 0.3 eV on average, and was up to about 1 eV too narrow in ionic ones."}, "notes": ["The change that spin–orbit coupling makes to the gap is from HSE06 made self-consistent with it.", "In our tests on 16 gaps under 4 eV, HSE06 with the coupling was 0.2 eV narrower than measured on average, and it can be 1 eV narrower in an ionic crystal."], "caution": "The crystal's structure or ground state is in some doubt; see the notes after the results.", "values": {"band_gap_eV": 3.38, "gap_type": "indirect", "valence_top_at": "Z", "conduction_bottom_at": "Γ", "least_direct_gap_eV": 3.44, "least_direct_gap_at": "Γ", "band_gap_with_spin_orbit_eV": 3.24, "least_direct_gap_with_spin_orbit_eV": 3.31}, "structure": {"origin_choice": 2, "cell": {"a": 4.577, "c": 7.442}, "sites": [["Rb", "2c", 0.25, 0.25, 0.3417], ["Li", "2a", 0.75, 0.25, 0], ["Se", "2c", 0.25, 0.25, 0.8187]], "relaxed_in": "r²SCAN+rVV10", "starting_structure": "a calculated one from the Materials Project"}, "ground_state": {"method": "r²SCAN+rVV10", "program": "dft", "energy_above_hull_meV_per_atom": 0, "band_gap_eV": 2.97, "magnetic_order": "none"}, "notes_on_the_results": {"notes": ["The remaining notes are on the crystal's structure and ground state.", "Learned potentials relaxed some other structures of this formula and put them higher, and DFT didn't calculate them, so one may still be lower."]}, "run_times": {"this_property": ["HSE06 single point with band energies (6 atoms, 75 k-points, bands at 2 k-points): 11 s on 16 vCPUs (AMD EPYC).", "r²SCAN+SOC single point with band energies (6 atoms, 36 k-points, with a search for the band edges over many further k-points): 5 s on 16 vCPUs (AMD EPYC).", "HSE06+SOC single point with band energies (6 atoms, 75 k-points, bands at 1 k-point): 74 s on 16 vCPUs (Intel Xeon).", "r²SCAN single point, 2 runs (6 atoms): 4 s (256 k-points) and 5 s (75 k-points) on 4 vCPUs (AMD EPYC).", "r²SCAN single point with band energies, 2 runs (6 atoms, 75 k-points): 4 s (bands at 11 k-points) and 5 s (bands at 63 k-points) on 4 vCPUs (AMD EPYC).", "Together these used 25 vCPU-minutes."]}}